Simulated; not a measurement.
{"formula": "CuCr2PuO8", "space_group": "Cmmm", "property": "electric field gradients and quadrupole couplings", "method": {"name": "r²SCAN+U (U = 1 eV on Cr and 1 eV on Pu)", "program": "dft", "known_error": "In our tests on 74 crystals, none a known magnet or with a U, 83 quadrupole couplings lay typically 10% from the measured ones, but small ones can be far off, and in four salts with nearly degenerate d orbitals Fe's Mössbauer splittings were mostly 1.6 to 3 times too large."}, "notes": ["The gradients are for atoms at rest. Vzz is the tensor's principal value of largest size. A coupling is the size of eQVzz/h, for the isotope's tabulated quadrupole moment Q (Stone, IAEA, INDC(NDS)-0833, 2021). A site's number counts its element's sites in the structure's order.", "Spin–orbit coupling is left out, which can move the gradients at and beside Pu. In our tests it moved some heavy elements' by next to nothing, and Bi's in Bi₂Se₃ by over half.", "The gradients are those of the magnetic state, whose order, uneven filling of the orbitals or slight distortion can give a site a gradient or an asymmetry that the structure's symmetry forbids. Where it makes a site's atoms differ, the largest is given. An NQR line leaves out the hyperfine field of that order, which would split it.", "The remaining notes are on the crystal's structure and ground state.", "r²SCAN binds monovalent Cu in oxides too weakly against divalent Cu and the metal, by about 0.1 eV for each Cu atom in our test against measurement. So it makes Cu₂O unstable against CuO and Cu, though the real one is stable.", "r²SCAN+U can choose the wrong magnetic order, or give one to a crystal that really has none."], "caution": "Some of these results are doubtful; see the notes after them.", "structure": {"cell": {"a": 6.543, "b": 6.673, "c": 5.978}, "sites": [["Cu", "2a", 0, 0, 0], ["Cr", "4l", 0, 0.5, 0.238], ["Pu", "2d", 0, 0, 0.5], ["O", "4i", 0, 0.3176, 0], ["O", "4j", 0, 0.3173, 0.5], ["O", "8o", 0.2055, 0, 0.242]], "relaxed_in": "r²SCAN+U (U = 1 eV on Cr and 1 eV on Pu)", "starting_structure": "a calculated one from the Alexandria database"}, "values": {"sites": {"Cu": {"Vzz_1e21_V_per_m2": -6.85, "asymmetry": 0.0, "Vzz_axis": "along b (towards a neighbouring O)", "isotope": "63Cu", "quadrupole_coupling_size_MHz": 36.4, "highest_NQR_line_MHz": 18.2}, "Cr": {"Vzz_1e21_V_per_m2": -4.37, "asymmetry": 0.79, "isotope": "53Cr", "quadrupole_coupling_size_MHz": 15.8, "highest_NQR_line_MHz": 8.71}, "Pu": {"Vzz_1e21_V_per_m2": null}, "O1": {"Vzz_1e21_V_per_m2": -1.65, "asymmetry": 0.26, "isotope": "17O", "quadrupole_coupling_size_MHz": 1.02, "highest_NQR_line_MHz": 0.302}, "O2": {"Vzz_1e21_V_per_m2": -2.69, "asymmetry": 0.24, "isotope": "17O", "quadrupole_coupling_size_MHz": 1.66, "highest_NQR_line_MHz": 0.493}, "O3": {"Vzz_1e21_V_per_m2": -6.42, "asymmetry": 0.23, "isotope": "17O", "quadrupole_coupling_size_MHz": 3.97, "highest_NQR_line_MHz": 1.18}}}, "ground_state": {"method": "r²SCAN+U", "program": "dft", "energy_above_hull_meV_per_atom": 147, "magnetic_order": "ferrimagnetic"}, "notes_on_the_results": {"notes": ["In 10²¹ V/m², Vzz comes out as +44.4 (asymmetry 0.34) at Pu. That isn't given as a value, since the f shell may be partly filled, and this calculation can't be relied on for which of its orbitals are filled.", "By Löwdin's projections, Cu's d orbitals hold 9.14 electrons, and dxy + dx²−y² − (dxz + dyz)/2 − dz² is −0.23, with z along the axis of Vzz. These counts move charge from anions to cations, so they compare only between sites with like neighbours, and to about 0.03 electron. A positive imbalance makes Vzz more positive, but uneven p orbitals, which aren't counted, often outweigh it.", "At Cr, O1, O2 and O3, a coarser mesh of k-points may change the gradient by up to a quarter, or by 0.04 × 10²¹ V/m² where it is small.", "The remaining notes are on the crystal's structure and ground state.", "The ground state's moments on plutonium are the spins alone, without the orbital moments that spin–orbit coupling brings. The real moments on plutonium, and their order, may be quite different, or they may vanish.", "The electrons with a U may settle in several states, and this is the lowest that a search found in this cell.", "The crystal comes out as a metal with its U, which suits insulators: a U favours moments, and an order of charges or orbitals that would open a gap can be missed."]}, "run_times": {"this_property": ["r²SCAN+U single point with electric field gradients, 2 runs (12 atoms, spin-polarised): 66 s (720 k-points) and 94 s (1,372 k-points) on 16 vCPUs (Intel Xeon).", "r²SCAN+U single point (12 atoms, 720 k-points, spin-polarised): 76 s on 16 vCPUs (Intel Xeon).", "Together these used 63 vCPU-minutes."]}}